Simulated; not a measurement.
{"formula": "CsCoScCl6", "space_group": "C2", "property": "electric field gradients and quadrupole couplings", "method": {"name": "r²SCAN+U+rVV10 (U = 2.3 eV on Co)", "program": "dft", "known_error": "In our tests on 74 crystals, none a known magnet or with a U, 83 quadrupole couplings lay typically 10% from the measured ones, but small ones can be far off, and in four salts with nearly degenerate d orbitals Fe's Mössbauer splittings were mostly 1.6 to 3 times too large."}, "notes": ["The gradients are for atoms at rest. Vzz is the tensor's principal value of largest size. A coupling is the size of eQVzz/h, for the isotope's tabulated quadrupole moment Q (Stone, IAEA, INDC(NDS)-0833, 2021). A site's number counts its element's sites in the structure's order.", "The gradients are those of the magnetic state, whose order, uneven filling of the orbitals or slight distortion can give a site a gradient or an asymmetry that the structure's symmetry forbids. Where it makes a site's atoms differ, the largest is given. An NQR line leaves out the hyperfine field of that order, which would split it.", "The remaining notes are on the crystal's structure and ground state.", "The crystal's structure is within 0.1 Å of space group P312.", "In our tests on five chlorides and bromides, the gap in r²SCAN with a U was up to 1.5 eV too narrow.", "r²SCAN+U+rVV10 can choose the wrong magnetic order, or give one to a crystal that really has none.", "With a U, an order of the d orbitals can distort a crystal far more than it really does."], "caution": "The crystal's structure or ground state is in some doubt; see the notes after the results.", "values": {"sites": {"Cs": {"Vzz_1e21_V_per_m2": -7.83, "asymmetry": 0.0, "isotope": "133Cs", "quadrupole_coupling_size_MHz": 0.649, "highest_NQR_line_MHz": 0.139}, "Co": {"Vzz_1e21_V_per_m2": 8.2, "asymmetry": 0.19, "isotope": "59Co", "quadrupole_coupling_size_MHz": 83.3, "highest_NQR_line_MHz": 17.8}, "Sc": {"Vzz_1e21_V_per_m2": -0.097, "asymmetry": 0.7, "isotope": "45Sc", "quadrupole_coupling_size_MHz": 0.516, "highest_NQR_line_MHz": 0.105}, "Cl1": {"Vzz_1e21_V_per_m2": -6.27, "asymmetry": 0.46, "Vzz_axis": "at 89° to its shortest bond (to Co)", "isotope": "35Cl", "quadrupole_coupling_size_MHz": 12.4, "highest_NQR_line_MHz": 6.41}, "Cl2": {"Vzz_1e21_V_per_m2": -6.0, "asymmetry": 0.47, "Vzz_axis": "at 88° to its shortest bond (to Co)", "isotope": "35Cl", "quadrupole_coupling_size_MHz": 11.9, "highest_NQR_line_MHz": 6.14}, "Cl3": {"Vzz_1e21_V_per_m2": -6.14, "asymmetry": 0.48, "Vzz_axis": "at 87° to its shortest bond (to Co)", "isotope": "35Cl", "quadrupole_coupling_size_MHz": 12.1, "highest_NQR_line_MHz": 6.29}}}, "structure": {"cell": {"a": 6.375, "b": 11.08, "c": 7.79, "beta": 90.03}, "sites": [["Cs", "2a", 0, 0, 0], ["Co", "2b", 0, 0.6668, 0.5], ["Sc", "2b", 0, 0.334, 0.5], ["Cl", "4c", 0.1259, 0.5024, 0.6845], ["Cl", "4c", 0.1795, 0.8156, 0.6806], ["Cl", "4c", 0.1864, 0.1835, 0.682]], "relaxed_in": "r²SCAN+U+rVV10 (U = 2.3 eV on Co)", "starting_structure": "a calculated one from the Alexandria database"}, "ground_state": {"method": "r²SCAN+U+rVV10", "program": "dft", "energy_above_hull_meV_per_atom": 45, "magnetic_order": "ferromagnetic", "kind_of_order_is_decided_in_this_method": false}, "notes_on_the_results": {"notes": ["By Löwdin's projections, Cl1's p orbital along the axis of Vzz holds 1.91 electrons, and the two across it 1.81 each on average; Cl2's p orbital along the axis of Vzz holds 1.91 electrons, and the two across it 1.81 each on average; Cl3's p orbital along the axis of Vzz holds 1.91 electrons, and the two across it 1.81 each on average. These counts move charge from anions to cations, so they compare only between sites with like neighbours, and to about 0.03 electron. In our tests an imbalance of under 0.2 electron followed the gradient poorly.", "The remaining notes are on the crystal's structure and ground state.", "The crystal's relaxation began in space group P312 with 9 atoms in the primitive cell, and didn't keep that symmetry.", "The magnetic order is undecided, since the lowest states are too close to rank with confidence.", "The electrons with a U may settle in several states, and this is the lowest that a search found in this cell."]}, "run_times": {"this_property": ["r²SCAN+U+rVV10 single point with electric field gradients (9 atoms, 180 k-points, spin-polarised): 31 s on 16 vCPUs (Intel Xeon).", "r²SCAN+U+rVV10 single point (9 atoms, 180 k-points, spin-polarised): 30 s on 16 vCPUs (AMD EPYC).", "Together these used 16 vCPU-minutes."]}}